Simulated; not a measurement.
{"step": "CHOH* → COH* + H*", "face": "Mo₅Si₃(110)", "about": "Part of a network of reactions for the thermal atomic layer deposition of Mo5Si3 on itself. The slab was cut from the crystal at rev-vdW-DF2's lattice (a = 9.661, c = 4.905 Å), and is 6.8 Å thick, with its lowest 39% of atoms held and Si outermost. In rev-vdW-DF2 it had the lowest surface energy of 18 endings of 3 low-index faces that aren't polar, each in its smallest cell, at chemical potentials midway between those of the film's equilibria with its two neighbouring solids. In rev-vdW-DF2's tests of this slab with Cl, CO and an adatom, a finer k-mesh than the energies' moved an energy of adsorption by up to 0.01 eV (0.7%), a wider cell (where the site was the same) by 0.010 eV (0.5%), and more held layers by 0.11 eV (5.8%), where the percentages are of those energies' mean size.", "method": "Plane-wave PAW DFT in our DFT code. rev-vdW-DF2 made the structures and vibrations, from starts that learned potentials proposed, and r²SCAN+rVV10, optB88-vdW and RPBE are single points on those structures. optB88-vdW is close kin to rev-vdW-DF2, so their agreement shows little, and RPBE has no dispersion, so it binds large fragments too weakly. A star marks what is adsorbed. Each fragment is alone in its cell on a clean face, where a film that grows is crowded and rough. Energies are electronic, with no zero-point energy unless they say so. The slab is Mo30Si24, with its lowest 21 atoms held, in a cell of 1.01 nm² by 22.5 Å, with a dipole correction. Its k-mesh is 2×2 shifted for structures and 3×3 for energies, which are extrapolated from a Gaussian smearing of 0.2 eV. Each energy had a search for lower electronic states. rev-vdW-DF2's also tested for a magnet, and the other methods have spin only where it found one. Wavenumbers are with the slab held still, so by the reduced mass the stretch of a bond to one of its atoms is too low, by up to about half where that atom is much the lighter. Reactants and products are each at their lowest found, and apart, from runs that aren't among those timed here. Atoms count as bonded within 1.22 times the sum of their covalent radii plus 0.1 Å, and hollows of different stacking aren't told apart.", "search": "The learned potential PET-MAD began 18 scans and 40 guesses with the bonds half made, and refined the lowest, which it also tried at 24 other places. Another learned potential climbed from 32 copies of the lowest tops. DFT tried 2 of the lowest paths, and a lower one may exist. Moves between sites and conformers are taken to be faster than the step. One calculator jumped between all these structures, which is the likely cause of any warning on its trajectory's energy.", "known_errors": ["Against 15 barriers of small molecules on Ru, Rh, Ir and NiAl, derived from measurements (three are those of functionals that match molecular beams, one of them RPBE), the mean absolute error was 0.41 eV (46% of the mean size) in rev-vdW-DF2, 0.50 (55%) in r²SCAN+rVV10, 0.35 (39%) in optB88-vdW and 0.16 (18%) in RPBE. On average rev-vdW-DF2 put the 7 from the gas 0.56 eV (77%) too low, the 5 splittings on the surface 0.29 eV (31%) too low and the 3 recombinations 0.28 eV (22%) too high. In rev-vdW-DF2, 29 differences between them of over 0.2 eV (0.87 on average) were 58% off, and 86% had the right sign. So rev-vdW-DF2 missed our pass mark (0.2 eV and 25%, with differences under 50% off and 85% right in sign). RPBE met it. Trends between faces are barely tested. No measured case had a halogen, a precursor or a large ligand, or was on Mo or a silicide.", "A random 162 steps were searched again on PET-MAD alone, about three times as hard and from another seed. In rev-vdW-DF2 its top was over 0.1 eV lower (about 14% of a typical barrier) in 24, and that much higher in 11. Only 10 of the lower ones were converged saddles that lead to the products, and those were at most 0.5 eV lower.", "As a test of the program alone, VASP made r²SCAN+rVV10 single points on the same structures for 1099 steps of smaller fragments without spin. Its barriers differed from our DFT code's by a mean 0.004 eV (0.6% of their mean size), and by at most 0.03."], "outcome": "The top is a saddle that was converged on DFT's forces, with a negative curvature along its mode. DFT relaxations from its two sides gave the structures before and after it. Those could stop at 0.05 eV/Å, so either may be a shelf and no true minimum.", "top_above_the_reactants_eV": {"rev-vdW-DF2": 0.42, "r²SCAN+rVV10": 0.45, "optB88-vdW": 0.48, "RPBE": 0.25, "range": "0.23 eV, 58% of their mean size (0.06 eV without RPBE)"}, "reaction_energy_eV": {"rev-vdW-DF2": -0.55, "r²SCAN+rVV10": -0.58, "optB88-vdW": -0.54, "RPBE": -0.74, "range": "0.20 eV, 33% of their mean size (0.04 eV without RPBE)", "signs": "agree"}, "rates": {"about": "By transition-state theory, at kT/h over the highest in free energy of the top and the two sides, with no tunnelling, diffusion or count of equivalent paths. Where two fragments meet, a constant is per site, and is to be multiplied by both coverages. The adsorbate's atoms vibrate harmonically on a rigid slab, with imaginary modes and those under 50 cm⁻¹ raised to that, which understates the entropy of what is loosely bound.", "°C": [200, 300, 400], "forward": {"rev-vdW-DF2_zero_point_change_to_the_top_eV": -0.11, "rev-vdW-DF2_prefactor_over_the_top_at_300_°C_per_s": "3.4e+13", "log10_rate_constant_per_s": {"rev-vdW-DF2": [10.1, 10.8, 11.3], "r²SCAN+rVV10": [9.8, 10.5, 11.0], "optB88-vdW": [9.6, 10.3, 10.9], "RPBE": [12.0, 12.3, 12.6], "range": [2.4, 2.0, 1.7], "range_without_RPBE": [0.5, 0.5, 0.4]}}, "backward": {"rev-vdW-DF2_zero_point_change_to_the_top_eV": -0.03, "rev-vdW-DF2_prefactor_over_the_top_at_300_°C_per_s": "9.3e+12", "log10_rate_constant_per_s": {"rev-vdW-DF2": [2.9, 4.7, 6.0], "r²SCAN+rVV10": [2.2, 4.2, 5.5], "optB88-vdW": [2.4, 4.3, 5.6], "RPBE": [2.8, 4.6, 5.9], "range": [0.7, 0.5, 0.5], "range_without_RPBE": [0.7, 0.5, 0.5]}}}, "in_rev-vdW-DF2": {"apart": {"CHOH*": "C to 2 Mo; O to 1 Si", "COH*": "C to 2 Mo", "H*": "H to 2 Mo"}, "along_the_path": {"before": {"eV_against_the_top_on_the_structures_mesh": -0.2, "parting_C1–H2_Å": 1.2, "bonded": "C to 2 Mo; H to 1 Mo"}, "top": {"eV_against_the_top_on_the_structures_mesh": 0.0, "parting_C1–H2_Å": 1.62, "bonded": "C to 2 Mo; H to 1 Mo"}, "after": {"eV_against_the_top_on_the_structures_mesh": -0.27, "parting_C1–H2_Å": 2.37, "bonded": "C to 2 Mo; H to 1 Mo and 1 Si"}}, "at_the_top": {"bonds_to_the_slab_Å": {"C1–Mo(s)": [2.02, 2.1], "H2–Mo(s)": [1.73]}, "own_bonds_Å": {"C1–O3": 1.33, "O3–H4": 0.98}, "bader_charge_e": -0.55, "bader_charges_e": {"C1": 0.06, "H2": -0.1, "O3": -1.09, "H4": 0.57}, "work_function_eV": {"clean": 4.92, "with_it": 4.57}, "d_band_centre_of_the_bonded_atoms_when_clean_eV": -0.32, "largest_move_of_a_slab_atom_Å": 0.21, "wavenumbers_cm-1": "700i 52 199 378 427 506 532 541 1185 1272 1861 3530", "structure_Å": "C1 0.00 0.00 0.71; H2 -0.44 -1.55 0.81; O3 -0.11 0.17 2.03; H4 0.48 0.90 2.30; Mo(s) 0.94 0.87 -0.85; Mo(s) -0.89 -1.14 -0.80"}}, "run_times": ["a search for a fragment's poses with the learned potential PET-MAD (58 atoms): 138 s on 16 vCPUs (Intel Xeon).", "a search for a step's saddles with the learned potential PET-MAD (58 atoms): 581 s on 16 vCPUs (AMD EPYC).", "rev-vdW-DF2 search for a saddle and its ends in our DFT code, with the learned potential PET-MAD choosing the steps, 2 runs (58 atoms): 225 to 263 s each on 16 vCPUs (AMD EPYC, Intel Xeon).", "rev-vdW-DF2 relaxation of a slab in our DFT code (54 atoms): 20 s on 16 vCPUs (AMD EPYC).", "rev-vdW-DF2 single point on a slab in our DFT code, with a search for lower electronic states, 3 runs (54 to 58 atoms): 14 to 150 s each on 16 vCPUs (AMD EPYC, Intel Xeon).", "r²SCAN+rVV10 single point on a slab in our DFT code, with a search for lower electronic states, 2 runs (54 to 58 atoms): 105 to 244 s each on 16 vCPUs (Intel Xeon).", "optB88-vdW single point on a slab in our DFT code, with a search for lower electronic states, 2 runs (54 to 58 atoms): 19 to 40 s each on 16 vCPUs (AMD EPYC, Intel Xeon).", "RPBE single point on a slab in our DFT code, with a search for lower electronic states, 2 runs (54 to 58 atoms): 16 to 63 s each on 16 vCPUs (AMD EPYC, Intel Xeon).", "searches for saddles and their ends with a learned potential, and not DFT (58 atoms): 19 s on one shared H100.", "rev-vdW-DF2 force constants of an adsorbate by finite differences in our DFT code (58 atoms): 600 s on 16 vCPUs (Intel Xeon)."]}